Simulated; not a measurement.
{"formula": "Ti3Ni4Zn2", "space_group": "P-3m1", "property": "relaxed structure and formation energy", "method": {"name": "r²SCAN", "program": "dft", "known_error": "On alloys and other crystals with few anions or none in our tests, it missed measured formation enthalpies by 0.05 eV per atom and volumes by 1.5% on average. Its competing phases and elements may have used any of our builds. Put on one zero, their energies agreed within 0.13 meV per atom in nine of ten, but about one magnetic run in fifty ended in another state."}, "notes": ["A learned potential took the relaxation's first steps, and DFT finished it. No distortion of lower symmetry was looked for, except any that an order of spins or orbitals brings, so the crystal may be unstable against one.", "The hull is built from a list of measured and predicted phases of these elements, in the same method. Most of those were relaxed by a learned potential and then loosely by DFT, which in a few left the potential's cell as it was.", "In our tests the cohesive energies of 22 transition metals missed by 0.4 eV per atom on average, and a compound carries its elements' errors in proportion.", "The states at the Fermi level are averaged over about 0.1 eV.", "A label such as Ti1 counts that element's sites, in the structure's order.", "The formation energy is relative to ω-Ti (lower in r²SCAN than its usual form), ferromagnetic fcc Ni and hcp Zn.", "Our list of phases has no other structure of this formula, so none was compared."], "values": {"formation_energy_eV_per_atom": -0.363, "energy_above_hull_meV_per_atom": 41, "cohesive_energy_eV_per_atom": 4.32, "band_gap_eV": 0.0, "states_at_fermi_level_per_eV_per_atom": 0.7, "unenhanced_sommerfeld_coefficient_mJ_per_K2_per_mol_of_atoms": 1.64, "density_g_per_cm3": 7.38, "volume_Å3_per_atom": 12.73, "magnetic_order": "none", "dimensions_of_bonding": 3, "is_polar": false, "nearest_neighbours_Å": {"Ti–Ni": 2.46, "Ni–Zn": 2.47}, "neighbours": {"Ti1": "8 Ni (6 at 2.49 and 2 at 2.63 Å) and 6 Zn at 2.94 Å", "Ti2": "7 Ni (3 at 2.46, 1 at 2.50 and 3 at 3.06 Å), 3 Ti at 2.72 Å and 4 Zn (3 at 2.82 and 1 at 2.83 Å)", "Ni1": "7 Ti (3 at 2.46, 1 at 2.63 and 3 at 3.06 Å), 1 Ni at 2.54 Å and 3 Zn at 2.54 Å [3 more Ni at 3.04 Å]", "Ni2": "4 Zn (1 at 2.47 and 3 at 2.58 Å), 4 Ti (3 at 2.49 and 1 at 2.50 Å) and 3 Ni at 2.80 Å", "Zn": "7 Ni (1 at 2.47, 3 at 2.54 and 3 at 2.58 Å) and 7 Ti (3 at 2.82, 1 at 2.83 and 3 at 2.94 Å)"}, "lowest_mixture_of_other_formulas": [{"formula": "TiNiZn", "space_group": "Cmcm", "share_of_atoms": 0.667, "formation_energy_eV_per_atom": -0.384, "structure_is_from": "Alexandria"}, {"formula": "TiNi3", "space_group": "P6_3/mmc", "share_of_atoms": 0.222, "formation_energy_eV_per_atom": -0.465, "structure_is_from": "the Materials Project"}, {"formula": "TiNi", "space_group": "Cmcm", "share_of_atoms": 0.111, "formation_energy_eV_per_atom": -0.4, "structure_is_from": "the Materials Project"}], "energy_above_that_mixture_meV_per_atom": 41}, "structure": {"cell": {"a": 4.12, "c": 7.793}, "sites": [["Ti", "1a", 0, 0, 0], ["Ti", "2d", "1/3", "2/3", 0.4151], ["Ni", "2c", 0, 0, 0.3369], ["Ni", "2d", "1/3", "2/3", 0.0948], ["Zn", "2d", "1/3", "2/3", 0.7784]], "relaxed_in": "r²SCAN", "before_relaxation": {"source": "a calculated one from the Alexandria database", "space_group": "P-3m1", "cell": {"a": 4.161, "c": 7.88}, "sites": [["Ti", "1a", 0, 0, 0], ["Ti", "2d", "1/3", "2/3", 0.4163], ["Ni", "2c", 0, 0, 0.3376], ["Ni", "2d", "1/3", "2/3", 0.0948], ["Zn", "2d", "1/3", "2/3", 0.7778]]}}, "notes_on_the_results": {"notes": ["No lower state came from starting with parallel or opposed spins."]}, "run_times": {"relaxation_and_ground_state": ["The learned potential PET-OMat, first guess at the structure, which DFT may not use (9 atoms): 8 s on 4 vCPUs (AMD EPYC).", "r²SCAN single point, 10 runs (9 atoms): from 9 s (108 k-points, spin-polarised) to 24 s (375 k-points, spin-polarised, light settings) on 4 vCPUs (AMD EPYC), summing to 2.3 min.", "r²SCAN single point, 4 runs (18 atoms, spin-polarised, light settings): from 13 s (225 k-points) to 34 s (288 k-points) on 16 vCPUs (AMD EPYC), summing to 93 s.", "r²SCAN relaxation (9 atoms, 405 k-points, 6 steps): 10 s on 16 vCPUs (AMD EPYC).", "r²SCAN single point with band energies (9 atoms, 450 k-points, bands at 238 k-points): 9 s on 16 vCPUs (AMD EPYC).", "Together these used 40 vCPU-minutes."]}}